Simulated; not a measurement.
{"series": "HfO2 with n Ti on cation sites, in a cell of 32 formula units, as a (001) film at 0% strain", "what_changes": "the number n", "about": "These values are gathered from the members' own records, and the series may have further members that aren't given here. A pair of members is compared in the methods that have both. The methods disagree on it if two put it in opposite orders, each by more than any stated margin, and it's otherwise too close to tell if one is within that margin. Signs are counted likewise. A percentage is null where the mean size is within the margin. Agreement between methods doesn't show that they're right.", "quantities": [{"quantity": "the monoclinic (P2₁/c) phase's energy over that of the polar phase in the film's named orientation, in meV per formula unit", "methods_and_checks": ["DFT, from structures that the learned potential PET-MAD proposed. Each semilocal functional has its own relaxations, and any other method is a single point on those of r²SCAN+rVV10. A film is a bulk cell, strained from its own composition's stress-free polar phase. This phase takes its lowest orientation on that plane in r²SCAN+rVV10, while the polar one that it's set against isn't turned. The other methods mostly keep that orientation, which needn't be their lowest. The nearest checks against measurements follow, for r²SCAN+rVV10. The tetragonal phase's energy over the monoclinic's at 0 K, against the heats of that change in hot HfO2 and ZrO2: 28% too high on 2 values (mark 30%); the change is 98% off. This missed our marks. Whether the dopants with which one lab found a high remanent polarisation (Y, La, Sr, Ba, Nd, Sm and Er) favour polar over monoclinic HfO2, at 6.25%, more than those with a low one (Al, Ga, In, Mg, Co and Ni): 42 of 42 pairs go the right way. This met our marks. The order within either group wasn't tested. Which way HfO2's phases move with more Y, Sr, Ba, Mg or Ce, against experiment: 5 of 6 go the right way. This met our marks. The wrong one is Mg's."], "members": [{"member": "n = 0 (Hf32O64)", "r²SCAN+rVV10": -38.9, "r²SCAN": -53.4, "PBEsol": -54.6, "LDA": -44.7, "HSE06": -58.1, "RPA@r²SCAN": -38.0}, {"member": "n = 2 (Hf30Ti2O64)", "r²SCAN+rVV10": -42.0, "r²SCAN": -55.3, "PBEsol": -57.9, "LDA": -48.7, "HSE06": -60.9}, {"member": "n = 4 (Hf28Ti4O64)", "r²SCAN+rVV10": -44.4, "r²SCAN": -55.6, "PBEsol": -60.5, "LDA": -52.1, "HSE06": -62.3}], "agreement": {"margin": 2.0, "all methods": {"on_each_member's_sign": {"agree": 3, "disagree": 0}, "on_each_pair's_order": {"agree": 1, "disagree": 0, "too_close_to_tell": 2}}, "r²SCAN against r²SCAN+rVV10": {"on_each_member's_sign": {"agree": 3, "disagree": 0}, "on_each_pair's_order": {"agree": 1, "disagree": 0, "too_close_to_tell": 2}, "mean_difference": -13.0, "mean_absolute_difference_as_percent_of_the_mean_size": 31.1, "mean_absolute_difference_in_changes_between_members_as_percent_of_their_mean_size": 60.0}, "PBEsol against r²SCAN+rVV10": {"on_each_member's_sign": {"agree": 3, "disagree": 0}, "on_each_pair's_order": {"agree": 3, "disagree": 0}, "mean_difference": -15.9, "mean_absolute_difference_as_percent_of_the_mean_size": 38.1, "mean_absolute_difference_in_changes_between_members_as_percent_of_their_mean_size": 7.3}, "LDA against r²SCAN+rVV10": {"on_each_member's_sign": {"agree": 3, "disagree": 0}, "on_each_pair's_order": {"agree": 3, "disagree": 0}, "mean_difference": -6.73, "mean_absolute_difference_as_percent_of_the_mean_size": 16.1, "mean_absolute_difference_in_changes_between_members_as_percent_of_their_mean_size": 34.5}, "HSE06 against r²SCAN+rVV10": {"on_each_member's_sign": {"agree": 3, "disagree": 0}, "on_each_pair's_order": {"agree": 2, "disagree": 0, "too_close_to_tell": 1}, "mean_difference": -18.7, "mean_absolute_difference_as_percent_of_the_mean_size": 44.7, "mean_absolute_difference_in_changes_between_members_as_percent_of_their_mean_size": 23.6}}}, {"quantity": "the tetragonal (P4₂/nmc) phase's energy over that of the polar phase in the film's named orientation, in meV per formula unit", "methods_and_checks": ["DFT, from structures that the learned potential PET-MAD proposed. Each semilocal functional has its own relaxations, and any other method is a single point on those of r²SCAN+rVV10. A film is a bulk cell, strained from its own composition's stress-free polar phase. This phase takes its lowest orientation on that plane in r²SCAN+rVV10, while the polar one that it's set against isn't turned. The other methods mostly keep that orientation, which needn't be their lowest. The nearest checks against measurements follow, for r²SCAN+rVV10. The tetragonal phase's energy over the monoclinic's at 0 K, against the heats of that change in hot HfO2 and ZrO2: 28% too high on 2 values (mark 30%); the change is 98% off. This missed our marks. Whether the dopants with which one lab found a high remanent polarisation (Y, La, Sr, Ba, Nd, Sm and Er) favour polar over monoclinic HfO2, at 6.25%, more than those with a low one (Al, Ga, In, Mg, Co and Ni): 42 of 42 pairs go the right way. This met our marks. The order within either group wasn't tested. Which way HfO2's phases move with more Y, Sr, Ba, Mg or Ce, against experiment: 5 of 6 go the right way. This met our marks. The wrong one is Mg's."], "members": [{"member": "n = 0 (Hf32O64)", "r²SCAN+rVV10": 85.8, "r²SCAN": 85.9, "PBEsol": 80.2, "LDA": 76.8, "HSE06": 81.2, "RPA@r²SCAN": 83.0}, {"member": "n = 2 (Hf30Ti2O64)", "note": "Its own record lists a doubt. The cell that is listed as tetragonal is so only on average. It has distorted with the cell's own period, and only 40% of the Hf and Zr that could have eight bonds keep them. An undistorted tetragonal phase would lie higher.", "r²SCAN+rVV10": 58.9, "r²SCAN": 53.5, "PBEsol": 53.2, "LDA": 56.7, "HSE06": 48.4}, {"member": "n = 4 (Hf28Ti4O64)", "note": "Its own record lists a doubt. The cell that is listed as tetragonal is so only on average. It has distorted with the cell's own period, and only 50% of the Hf and Zr that could have eight bonds keep them. An undistorted tetragonal phase would lie higher.", "r²SCAN+rVV10": 40.9, "r²SCAN": 33.6, "PBEsol": 37.0, "LDA": 44.6, "HSE06": 26.0}], "agreement": {"margin": 2.0, "all methods": {"on_each_member's_sign": {"agree": 3, "disagree": 0}, "on_each_pair's_order": {"agree": 3, "disagree": 0}}, "r²SCAN against r²SCAN+rVV10": {"on_each_member's_sign": {"agree": 3, "disagree": 0}, "on_each_pair's_order": {"agree": 3, "disagree": 0}, "mean_difference": -4.2, "mean_absolute_difference_as_percent_of_the_mean_size": 6.9, "mean_absolute_difference_in_changes_between_members_as_percent_of_their_mean_size": 16.5}, "PBEsol against r²SCAN+rVV10": {"on_each_member's_sign": {"agree": 3, "disagree": 0}, "on_each_pair's_order": {"agree": 3, "disagree": 0}, "mean_difference": -5.07, "mean_absolute_difference_as_percent_of_the_mean_size": 8.2, "mean_absolute_difference_in_changes_between_members_as_percent_of_their_mean_size": 4.0}, "LDA against r²SCAN+rVV10": {"on_each_member's_sign": {"agree": 3, "disagree": 0}, "on_each_pair's_order": {"agree": 3, "disagree": 0}, "mean_difference": -2.5, "mean_absolute_difference_as_percent_of_the_mean_size": 8.0, "mean_absolute_difference_in_changes_between_members_as_percent_of_their_mean_size": 28.3}, "HSE06 against r²SCAN+rVV10": {"on_each_member's_sign": {"agree": 3, "disagree": 0}, "on_each_pair's_order": {"agree": 3, "disagree": 0}, "mean_difference": -10.0, "mean_absolute_difference_as_percent_of_the_mean_size": 16.2, "mean_absolute_difference_in_changes_between_members_as_percent_of_their_mean_size": 22.9}}}, {"quantity": "the best-oriented polar phase's energy over that of the polar phase in the film's named orientation, in meV per formula unit", "methods_and_checks": ["DFT, from structures that the learned potential PET-MAD proposed. Each semilocal functional has its own relaxations, and any other method is a single point on those of r²SCAN+rVV10. A film is a bulk cell, strained from its own composition's stress-free polar phase. This phase takes its lowest orientation on that plane in r²SCAN+rVV10, while the polar one that it's set against isn't turned. The other methods mostly keep that orientation, which needn't be their lowest. The nearest checks against measurements follow, for r²SCAN+rVV10. The tetragonal phase's energy over the monoclinic's at 0 K, against the heats of that change in hot HfO2 and ZrO2: 28% too high on 2 values (mark 30%); the change is 98% off. This missed our marks. Whether the dopants with which one lab found a high remanent polarisation (Y, La, Sr, Ba, Nd, Sm and Er) favour polar over monoclinic HfO2, at 6.25%, more than those with a low one (Al, Ga, In, Mg, Co and Ni): 42 of 42 pairs go the right way. This met our marks. The order within either group wasn't tested. Which way HfO2's phases move with more Y, Sr, Ba, Mg or Ce, against experiment: 5 of 6 go the right way. This met our marks. The wrong one is Mg's."], "members": [{"member": "n = 0 (Hf32O64)", "r²SCAN+rVV10": 0.0, "r²SCAN": 0.0, "PBEsol": 0.0, "LDA": 0.0, "HSE06": 0.0, "RPA@r²SCAN": 0.0}, {"member": "n = 2 (Hf30Ti2O64)", "r²SCAN+rVV10": 0.0, "r²SCAN": 0.0, "PBEsol": 0.0, "LDA": 0.0, "HSE06": 0.0}, {"member": "n = 4 (Hf28Ti4O64)", "r²SCAN+rVV10": 0.0, "r²SCAN": 0.0, "PBEsol": 0.0, "LDA": 0.0, "HSE06": 0.0}], "agreement": {"margin": 2.0, "all methods": {"on_each_member's_sign": {"agree": 0, "disagree": 0, "too_close_to_tell": 3}, "on_each_pair's_order": {"agree": 0, "disagree": 0, "too_close_to_tell": 3}}, "r²SCAN against r²SCAN+rVV10": {"on_each_member's_sign": {"agree": 0, "disagree": 0, "too_close_to_tell": 3}, "on_each_pair's_order": {"agree": 0, "disagree": 0, "too_close_to_tell": 3}, "mean_difference": 0.0, "mean_absolute_difference_as_percent_of_the_mean_size": null, "mean_absolute_difference_in_changes_between_members_as_percent_of_their_mean_size": null}, "PBEsol against r²SCAN+rVV10": {"on_each_member's_sign": {"agree": 0, "disagree": 0, "too_close_to_tell": 3}, "on_each_pair's_order": {"agree": 0, "disagree": 0, "too_close_to_tell": 3}, "mean_difference": 0.0, "mean_absolute_difference_as_percent_of_the_mean_size": null, "mean_absolute_difference_in_changes_between_members_as_percent_of_their_mean_size": null}, "LDA against r²SCAN+rVV10": {"on_each_member's_sign": {"agree": 0, "disagree": 0, "too_close_to_tell": 3}, "on_each_pair's_order": {"agree": 0, "disagree": 0, "too_close_to_tell": 3}, "mean_difference": 0.0, "mean_absolute_difference_as_percent_of_the_mean_size": null, "mean_absolute_difference_in_changes_between_members_as_percent_of_their_mean_size": null}, "HSE06 against r²SCAN+rVV10": {"on_each_member's_sign": {"agree": 0, "disagree": 0, "too_close_to_tell": 3}, "on_each_pair's_order": {"agree": 0, "disagree": 0, "too_close_to_tell": 3}, "mean_difference": 0.0, "mean_absolute_difference_as_percent_of_the_mean_size": null, "mean_absolute_difference_in_changes_between_members_as_percent_of_their_mean_size": null}}}, {"quantity": "the polar phase's gap, in eV", "methods_and_checks": ["DFT, from structures that the learned potential PET-MAD proposed. Each semilocal functional has its own relaxations, and any other method is a single point on those of r²SCAN+rVV10. A film is a bulk cell, strained from its own composition's stress-free polar phase. The gap counts a defect's level. The nearest checks against measurements follow. The HSE06 gap, against a film of Hf0.5Zr0.5O2: 6% too high on 1 value (mark 10%). This met our marks."], "members": [{"member": "n = 0 (Hf32O64)", "r²SCAN+rVV10": 4.97, "r²SCAN": 4.98, "PBEsol": 4.38, "LDA": 4.37, "HSE06": 6.14, "G₀W₀@r²SCAN": 6.47}, {"member": "n = 2 (Hf30Ti2O64)", "r²SCAN+rVV10": 3.38, "r²SCAN": 3.38, "PBEsol": 3.0, "LDA": 3.02, "HSE06": 4.67}, {"member": "n = 4 (Hf28Ti4O64)", "r²SCAN+rVV10": 3.3, "r²SCAN": 3.31, "PBEsol": 2.92, "LDA": 2.95, "HSE06": 4.59}], "agreement": {"margin": 0.03, "all methods": {"on_each_member's_sign": {"agree": 3, "disagree": 0}, "on_each_pair's_order": {"agree": 3, "disagree": 0}}, "r²SCAN against r²SCAN+rVV10": {"on_each_member's_sign": {"agree": 3, "disagree": 0}, "on_each_pair's_order": {"agree": 3, "disagree": 0}, "mean_difference": 0.00667, "mean_absolute_difference_as_percent_of_the_mean_size": 0.2, "mean_absolute_difference_in_changes_between_members_as_percent_of_their_mean_size": 0.6}, "PBEsol against r²SCAN+rVV10": {"on_each_member's_sign": {"agree": 3, "disagree": 0}, "on_each_pair's_order": {"agree": 3, "disagree": 0}, "mean_difference": -0.45, "mean_absolute_difference_as_percent_of_the_mean_size": 11.6, "mean_absolute_difference_in_changes_between_members_as_percent_of_their_mean_size": 12.6}, "LDA against r²SCAN+rVV10": {"on_each_member's_sign": {"agree": 3, "disagree": 0}, "on_each_pair's_order": {"agree": 3, "disagree": 0}, "mean_difference": -0.437, "mean_absolute_difference_as_percent_of_the_mean_size": 11.2, "mean_absolute_difference_in_changes_between_members_as_percent_of_their_mean_size": 15.0}, "HSE06 against r²SCAN+rVV10": {"on_each_member's_sign": {"agree": 3, "disagree": 0}, "on_each_pair's_order": {"agree": 3, "disagree": 0}, "mean_difference": 1.25, "mean_absolute_difference_as_percent_of_the_mean_size": 32.2, "mean_absolute_difference_in_changes_between_members_as_percent_of_their_mean_size": 7.2}}}, {"quantity": "the barrier to uniform reversal by the tetragonal structure, in meV per formula unit", "methods_and_checks": ["DFT, from structures that the learned potential PET-MAD proposed. Each semilocal functional has its own relaxations, and any other method is a single point on those of r²SCAN+rVV10. A film is a bulk cell, strained from its own composition's stress-free polar phase. A barrier is its top over the starting state, so it leaves out the larger climb from any lower structure on the way. Barriers have no measured values. The nearest checks against measurements follow, for r²SCAN+rVV10. The steepest slope of a uniform reversal's energy against its polarisation, on the route where it's least, against the coercive fields along c of (111) HfO2 films with Ce, Y or Zr: 7.7 times as large on 5 values (mark 50%). This missed our marks. Films switch by nuclei and moving walls."], "members": [{"member": "n = 0 (Hf32O64)", "r²SCAN+rVV10": 88.6, "r²SCAN": 87.1, "PBEsol": 82.9, "LDA": 83.2, "HSE06": 83.3, "RPA@r²SCAN": 88.2}, {"member": "n = 2 (Hf30Ti2O64)", "r²SCAN+rVV10": 75.1, "r²SCAN": 68.4, "PBEsol": 66.6, "LDA": 74.2, "HSE06": 65.3}, {"member": "n = 4 (Hf28Ti4O64)", "note": "Its own record lists a doubt. In r²SCAN the band by the tetragonal structure falls into another phase, and has its top between two forms of that, so its top (54.1 meV per formula unit) isn't counted as this route's barrier.", "r²SCAN+rVV10": 63.3, "PBEsol": 55.0, "LDA": 65.5, "HSE06": 51.7}], "agreement": {"margin": 2.0, "all methods": {"on_each_member's_sign": {"agree": 3, "disagree": 0}, "on_each_pair's_order": {"agree": 3, "disagree": 0}}, "PBEsol against r²SCAN+rVV10": {"on_each_member's_sign": {"agree": 3, "disagree": 0}, "on_each_pair's_order": {"agree": 3, "disagree": 0}, "mean_difference": -7.5, "mean_absolute_difference_as_percent_of_the_mean_size": 9.9, "mean_absolute_difference_in_changes_between_members_as_percent_of_their_mean_size": 11.1}, "LDA against r²SCAN+rVV10": {"on_each_member's_sign": {"agree": 3, "disagree": 0}, "on_each_pair's_order": {"agree": 3, "disagree": 0}, "mean_difference": -1.37, "mean_absolute_difference_as_percent_of_the_mean_size": 3.7, "mean_absolute_difference_in_changes_between_members_as_percent_of_their_mean_size": 30.0}, "HSE06 against r²SCAN+rVV10": {"on_each_member's_sign": {"agree": 3, "disagree": 0}, "on_each_pair's_order": {"agree": 3, "disagree": 0}, "mean_difference": -8.9, "mean_absolute_difference_as_percent_of_the_mean_size": 11.8, "mean_absolute_difference_in_changes_between_members_as_percent_of_their_mean_size": 24.9}, "r²SCAN against r²SCAN+rVV10": {"on_each_member's_sign": {"agree": 2, "disagree": 0}, "on_each_pair's_order": {"agree": 1, "disagree": 0}, "mean_difference": -4.1, "mean_absolute_difference_as_percent_of_the_mean_size": 5.0, "mean_absolute_difference_in_changes_between_members_as_percent_of_their_mean_size": 38.5}}}, {"quantity": "the barrier to uniform reversal across the cation planes, in meV per formula unit", "methods_and_checks": ["DFT, from structures that the learned potential PET-MAD proposed. Each semilocal functional has its own relaxations, and any other method is a single point on those of r²SCAN+rVV10. A film is a bulk cell, strained from its own composition's stress-free polar phase. A barrier is its top over the starting state, so it leaves out the larger climb from any lower structure on the way. Barriers have no measured values. The nearest checks against measurements follow, for r²SCAN+rVV10. The steepest slope of a uniform reversal's energy against its polarisation, on the route where it's least, against the coercive fields along c of (111) HfO2 films with Ce, Y or Zr: 7.7 times as large on 5 values (mark 50%). This missed our marks. Films switch by nuclei and moving walls."], "members": [{"member": "n = 0 (Hf32O64)", "r²SCAN+rVV10": 169.9, "r²SCAN": 184.3, "PBEsol": 172.6, "LDA": 168.7, "HSE06": 202.0, "RPA@r²SCAN": 181.5}, {"member": "n = 2 (Hf30Ti2O64)", "r²SCAN+rVV10": 155.2, "r²SCAN": 169.5, "PBEsol": 156.3, "LDA": 151.7, "HSE06": 183.6}, {"member": "n = 4 (Hf28Ti4O64)", "r²SCAN+rVV10": 138.2, "r²SCAN": 152.8, "PBEsol": 138.4, "LDA": 134.7, "HSE06": 163.6}], "agreement": {"margin": 2.0, "all methods": {"on_each_member's_sign": {"agree": 3, "disagree": 0}, "on_each_pair's_order": {"agree": 3, "disagree": 0}}, "r²SCAN against r²SCAN+rVV10": {"on_each_member's_sign": {"agree": 3, "disagree": 0}, "on_each_pair's_order": {"agree": 3, "disagree": 0}, "mean_difference": 14.4, "mean_absolute_difference_as_percent_of_the_mean_size": 9.3, "mean_absolute_difference_in_changes_between_members_as_percent_of_their_mean_size": 0.9}, "PBEsol against r²SCAN+rVV10": {"on_each_member's_sign": {"agree": 3, "disagree": 0}, "on_each_pair's_order": {"agree": 3, "disagree": 0}, "mean_difference": 1.33, "mean_absolute_difference_as_percent_of_the_mean_size": 0.9, "mean_absolute_difference_in_changes_between_members_as_percent_of_their_mean_size": 7.9}, "LDA against r²SCAN+rVV10": {"on_each_member's_sign": {"agree": 3, "disagree": 0}, "on_each_pair's_order": {"agree": 3, "disagree": 0}, "mean_difference": -2.73, "mean_absolute_difference_as_percent_of_the_mean_size": 1.8, "mean_absolute_difference_in_changes_between_members_as_percent_of_their_mean_size": 7.3}, "HSE06 against r²SCAN+rVV10": {"on_each_member's_sign": {"agree": 3, "disagree": 0}, "on_each_pair's_order": {"agree": 3, "disagree": 0}, "mean_difference": 28.6, "mean_absolute_difference_as_percent_of_the_mean_size": 18.5, "mean_absolute_difference_in_changes_between_members_as_percent_of_their_mean_size": 21.1}}}, {"quantity": "the barrier on the lowest free path found, in meV per formula unit", "methods_and_checks": ["DFT, from structures that the learned potential PET-MAD proposed. Each semilocal functional has its own relaxations, and any other method is a single point on those of r²SCAN+rVV10. A film is a bulk cell, strained from its own composition's stress-free polar phase. A barrier is its top over the starting state, so it leaves out the larger climb from any lower structure on the way. On a free path the rows of atoms needn't reverse in step, so its barrier depends on the cell's size. The main method is r²SCAN+rVV10. The other methods have only the saddle that is highest in the main one. Barriers have no measured values. The nearest checks against measurements follow, for r²SCAN+rVV10. The steepest slope of a uniform reversal's energy against its polarisation, on the route where it's least, against the coercive fields along c of (111) HfO2 films with Ce, Y or Zr: 7.7 times as large on 5 values (mark 50%). This missed our marks. Films switch by nuclei and moving walls."], "members": [{"member": "n = 0 (Hf32O64)", "r²SCAN+rVV10": 38.2, "r²SCAN": 38.5, "PBEsol": 34.8, "LDA": 37.0, "HSE06": 40.7}, {"member": "n = 2 (Hf30Ti2O64)", "r²SCAN+rVV10": 36.0, "r²SCAN": 36.8, "PBEsol": 32.4, "LDA": 34.4}, {"member": "n = 4 (Hf28Ti4O64)", "note": "Its own record lists a doubt. In PET-MAD the free path passes through a structure 60 meV per formula unit below both polar states. The barrier that is given counts from the start, and the climb out of that structure is larger.", "r²SCAN+rVV10": 32.4, "PBEsol": 28.5, "LDA": 29.6}]}, {"quantity": "the polarisation that reverses by the tetragonal structure, in μC/cm²", "methods_and_checks": ["DFT, from structures that the learned potential PET-MAD proposed. Each semilocal functional has its own relaxations, and any other method is a single point on those of r²SCAN+rVV10. A film is a bulk cell, strained from its own composition's stress-free polar phase. The nearest checks against measurements follow, for r²SCAN+rVV10. The polarisation by the tetragonal route, against spontaneous ones inferred from Y-doped HfO2 films: 12% off on 3 values (mark 20%). This met our marks. That polarisation, against √3 times the remanent one of (111) HfO2 films with Ce, Y or Zr: 2.1 times as large on 5 values (mark 20%); the changes are 46% off; 2 of 2 go the right way. This missed our marks. A remanent value counts only the part of a film that is polar and switches."], "members": [{"member": "n = 0 (Hf32O64)", "r²SCAN+rVV10": 54.0, "r²SCAN": 52.1, "PBEsol": 54.4, "LDA": 56.8}, {"member": "n = 2 (Hf30Ti2O64)", "r²SCAN+rVV10": 54.0, "r²SCAN": 51.4, "PBEsol": 54.6, "LDA": 57.6}, {"member": "n = 4 (Hf28Ti4O64)", "r²SCAN+rVV10": 54.4, "r²SCAN": 50.6, "PBEsol": 55.0, "LDA": 58.5}], "agreement": {"margin": 0.3, "all methods": {"on_each_member's_sign": {"agree": 3, "disagree": 0}, "on_each_pair's_order": {"agree": 0, "disagree": 3}}, "r²SCAN against r²SCAN+rVV10": {"on_each_member's_sign": {"agree": 3, "disagree": 0}, "on_each_pair's_order": {"agree": 0, "disagree": 2, "too_close_to_tell": 1}, "mean_difference": -2.77, "mean_absolute_difference_as_percent_of_the_mean_size": 5.1, "mean_absolute_difference_in_changes_between_members_as_percent_of_their_mean_size": null}, "PBEsol against r²SCAN+rVV10": {"on_each_member's_sign": {"agree": 3, "disagree": 0}, "on_each_pair's_order": {"agree": 2, "disagree": 0, "too_close_to_tell": 1}, "mean_difference": 0.533, "mean_absolute_difference_as_percent_of_the_mean_size": 1.0, "mean_absolute_difference_in_changes_between_members_as_percent_of_their_mean_size": null}, "LDA against r²SCAN+rVV10": {"on_each_member's_sign": {"agree": 3, "disagree": 0}, "on_each_pair's_order": {"agree": 2, "disagree": 0, "too_close_to_tell": 1}, "mean_difference": 3.5, "mean_absolute_difference_as_percent_of_the_mean_size": 6.5, "mean_absolute_difference_in_changes_between_members_as_percent_of_their_mean_size": null}}}, {"quantity": "the polarisation that reverses across the cation planes, in μC/cm²", "methods_and_checks": ["DFT, from structures that the learned potential PET-MAD proposed. Each semilocal functional has its own relaxations, and any other method is a single point on those of r²SCAN+rVV10. A film is a bulk cell, strained from its own composition's stress-free polar phase. The nearest checks against measurements follow, for r²SCAN+rVV10. The polarisation by the tetragonal route, against spontaneous ones inferred from Y-doped HfO2 films: 12% off on 3 values (mark 20%). This met our marks. That polarisation, against √3 times the remanent one of (111) HfO2 films with Ce, Y or Zr: 2.1 times as large on 5 values (mark 20%); the changes are 46% off; 2 of 2 go the right way. This missed our marks. A remanent value counts only the part of a film that is polar and switches."], "members": [{"member": "n = 0 (Hf32O64)", "r²SCAN+rVV10": 68.1, "r²SCAN": 69.3, "PBEsol": 67.7, "LDA": 67.4}, {"member": "n = 2 (Hf30Ti2O64)", "r²SCAN+rVV10": 68.8, "r²SCAN": 70.8, "PBEsol": 68.4, "LDA": 67.5}, {"member": "n = 4 (Hf28Ti4O64)", "r²SCAN+rVV10": 69.8, "r²SCAN": 72.8, "PBEsol": 69.2, "LDA": 67.7}], "agreement": {"margin": 0.3, "all methods": {"on_each_member's_sign": {"agree": 3, "disagree": 0}, "on_each_pair's_order": {"agree": 0, "disagree": 0, "too_close_to_tell": 3}}, "r²SCAN against r²SCAN+rVV10": {"on_each_member's_sign": {"agree": 3, "disagree": 0}, "on_each_pair's_order": {"agree": 3, "disagree": 0}, "mean_difference": 2.07, "mean_absolute_difference_as_percent_of_the_mean_size": 3.0, "mean_absolute_difference_in_changes_between_members_as_percent_of_their_mean_size": 105.9}, "PBEsol against r²SCAN+rVV10": {"on_each_member's_sign": {"agree": 3, "disagree": 0}, "on_each_pair's_order": {"agree": 3, "disagree": 0}, "mean_difference": -0.467, "mean_absolute_difference_as_percent_of_the_mean_size": 0.7, "mean_absolute_difference_in_changes_between_members_as_percent_of_their_mean_size": 11.8}, "LDA against r²SCAN+rVV10": {"on_each_member's_sign": {"agree": 3, "disagree": 0}, "on_each_pair's_order": {"agree": 0, "disagree": 0, "too_close_to_tell": 3}, "mean_difference": -1.37, "mean_absolute_difference_as_percent_of_the_mean_size": 2.0, "mean_absolute_difference_in_changes_between_members_as_percent_of_their_mean_size": 82.4}}}]}